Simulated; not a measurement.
{"formula": "MgPd5In4", "space_group": "P4/mmm", "property": "optical response and colour of a metal", "method": {"name": "r²SCAN", "program": "dft", "known_error": "In our tests on 21 metals, its reflectance near 633 nm missed the measured one by 4 percentage points in the median, but by 19 to 28 in copper, TiN and AuAl₂, and in an earlier test by 38 in VN."}, "notes": ["The spectrum is that of independent particles, without local fields or spin–orbit coupling. The free electrons' damping isn't calculated, but taken as 0.1 eV. The transitions between bands are smeared by 0.1 eV, and their lifetimes, which would smooth peaks and dips, are left out.", "A reflectance is a flat surface's at normal incidence, and the colour is that of its mirror reflection in daylight. They and ε are means over polarisations. The film is free-standing and has that mean ε, and the sunlight is AM1.5G. The sphere is far smaller than the wavelength, and a value for a range is a mean over photon energy.", "The lowest plasmon is taken as the first energy at which ε₁ rises through zero with an ε₂ under 2, or under 5 if that zero is sharp. The strongest peak of energy loss can lie far higher. Over 8 eV ε₁ often grazes zero, so the plasmon can be many eV wide, and another zero could have counted. Its energy hasn't been tested against measurement."], "values": {"unscreened_plasma_energy_of_free_electrons_eV": 7.33, "least_unscreened_plasma_energy_over_polarisations_eV": 6.63, "polarisation_of_plasmon_and_onset": "across c", "lowest_plasmon_eV": 11.61, "interband_onset_eV": null, "reflectance_percent": {"450 nm": 39, "550 nm": 42, "633 nm": 62, "650 nm": 70}, "permittivity_at_633_nm": {"ε1": -4.9, "ε2": 4.1}, "interband_ε2": {"0.5 eV": 45, "0.75 eV": 17, "1 eV": 6.2, "1.25 eV": 3.0, "1.5 eV": 1.8, "2 eV": 3.9, "3 eV": 7.8, "5 eV": 6.2}, "plasmonic_quality_−ε1/ε2_at_633_nm": 1.2, "colour_CIELAB": {"L*": 73, "a*": 9, "b*": 7, "C*": 11}, "sunlight_absorbed_by_an_opaque_piece_percent": 28, "daylight_through_a_10_nm_film_percent": 52, "width_of_hyperbolic_range_eV": 0.0, "absorption_of_a_small_sphere_in_water_um2_per_um3": {"400 to 700 nm": 33, "700 to 1350 nm": 2.0}, "mean_interband_ε2_from_800_to_2500_nm": 11}, "structure": {"cell": {"a": 3.26, "c": 16.117}, "sites": [["Mg", "1a", 0, 0, 0], ["Pd", "1d", 0.5, 0.5, 0.5], ["Pd", "2h", 0.5, 0.5, 0.0967], ["Pd", "2h", 0.5, 0.5, 0.2969], ["In", "2g", 0, 0, 0.1948], ["In", "2g", 0, 0, 0.3981]], "relaxed_in": "r²SCAN", "starting_structure": "a calculated one from the Alexandria database"}, "ground_state": {"method": "r²SCAN", "program": "dft", "energy_above_hull_meV_per_atom": 25, "magnetic_order": "none"}, "notes_on_the_results": {"notes": ["The free electrons' plasma energy is 7.33 eV (7.7 across c and 6.6 along c). The plasmon is given for light polarised across c, where the crystal conducts best. That polarisation's ε₁ first rises through zero at 3.18 eV, but with an ε₂ of 7.9 that is too damped to count as a plasmon. The lowest zero that is sharp, or has little loss, is the plasmon at 11.61 eV.", "Up to 8 eV, the mean ε₂ of the transitions between bands has a local peak of 8.1 at 3.3 eV. For light polarised across c, the ε₂ of the transitions between bands is already over 1 at 0.3 eV, the lowest energy that is looked at, so no onset is given. A clear window, in which it stays under 1 just above the plasmon, is looked for only where the plasmon lies under 5 eV.", "At 633 nm, depending on the polarisation, it reflects 59% across c and 68% along c, a contrast of 9 points.", "Between 0.5 and 5 eV, a small sphere of it in water absorbs with its most prominent peak at 1.99 eV, where its cross-section for each volume is 47 μm² per μm³ and ε is −4.5 + 3.6i for the polarisation that absorbs most. By 5 eV that cross-section has risen further, to 69. The sphere's plasmon needs ε₁ near −3.5 and a small ε₂.", "From 2.71 eV to 3.18 eV, ε₁ is negative for one polarisation and positive for another, and that is the widest of several such stretches. But to count as hyperbolic it has to be larger in size than ε₂ in both, and no such range is 0.05 eV wide. Within that stretch it comes nearest at 2.81 eV, where ε is −0.55 + 7.7i across c and 0.52 + 7.3i along c."]}, "run_times": {"this_property": ["r²SCAN single point with independent-particle optics (10 atoms, 507 k-points, 155 bands, k·p interpolation between the k-points): 2.2 min on 4 vCPUs (AMD EPYC)."]}}